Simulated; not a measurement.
{"series": "Core levels after a step on hydroxylated rutile SnO₂(110), with 4.7 terminal OH and 4.7 bridging OH per nm²: HY replaces a surface OH with Y, releasing H₂O", "what_changes": "the molecule HY", "about": "These values are gathered from the members' own records, and the series may have further members that aren't given here. A pair of members is compared in the methods that have both. The methods disagree on it if two put it in opposite orders, each by more than any stated margin, and it's otherwise too close to tell if one is within that margin. Signs are counted likewise. A percentage is null where the mean size is within the margin. Agreement between methods doesn't show that they're right.", "quantities": [{"quantity": "O 1s binding energy from the clean face's vacuum level, in eV", "methods_and_checks": ["Plane-wave PAW DFT in VASP 6.6.1, as the difference of total energies with and without a core hole, corrected on a surface for the hole's periodic images. Each functional takes the same structure, which r²SCAN+rVV10 in our DFT code relaxed, mostly from a learned potential's proposal. Each element's binding energies are tied to one measured line, so the functionals' agreement on their size shows little, and it's their changes between members that test them. The runs have a frozen core, and on our test molecules r²SCAN's 2p shifts of Al, Si, P and S were on average 6 to 7% larger than all-electron PySCF's, by up to 0.6 eV, and some metals' were off by as large a share or more. A small shift whose initial- and final-state parts nearly cancel can be off by a larger one. A member with unlike atoms of an element gives the sort that its note names. Unless the quantity names an element, that atom can be of another element from one member to the next, as the one that binds comes first. Outside metals each face has its own zero, its vacuum level, so a change of binding energy between faces includes that of their potentials, and spectra wouldn't show it as it stands. Members can differ in their site and coverage, and their own records have the known errors."], "members": [{"member": "AcOH", "note": "1s of O in C2H3O2, bonded to C, and to Sn of the surface; its sort is unchecked against measurements", "r²SCAN": 537.18, "HSE06": 537.17, "PBEsol": 537.11}, {"member": "CF₃COOH", "note": "1s of O in C2F3O2, bonded to C, and to Sn of the surface; its sort is unchecked against measurements", "r²SCAN": 537.59, "HSE06": 537.58, "PBEsol": 537.46}, {"member": "EtOH", "note": "1s of O in C2H5O, bonded to C, and to Sn of the surface; its sort is unchecked against measurements", "r²SCAN": 536.2, "HSE06": 536.2, "PBEsol": 536.24}, {"member": "HCOOH", "note": "1s of O in CHO2, bonded to C, and to Sn of the surface; its sort is unchecked against measurements", "r²SCAN": 537.44, "HSE06": 537.41, "PBEsol": 537.36}, {"member": "H₂O₂", "note": "1s of O in HO2, bonded to O, and to Sn of the surface; its sort is unchecked against measurements", "r²SCAN": 537.32, "HSE06": 537.37, "PBEsol": 537.32}, {"member": "MeSO₃H", "note": "1s of O in CH3O3S, bonded to S, and to Sn of the surface; its sort is unchecked against measurements", "r²SCAN": 537.38, "HSE06": 537.39, "PBEsol": 537.26}], "agreement": {"margin": 0.1, "all methods": {"on_each_member's_sign": {"agree": 6, "disagree": 0}, "on_each_pair's_order": {"agree": 11, "disagree": 0, "too_close_to_tell": 4}}, "HSE06 against r²SCAN": {"on_each_member's_sign": {"agree": 6, "disagree": 0}, "on_each_pair's_order": {"agree": 12, "disagree": 0, "too_close_to_tell": 3}, "mean_difference": 0.00167, "mean_absolute_difference_as_percent_of_the_mean_size": 0.0, "mean_absolute_difference_in_changes_between_members_as_percent_of_their_mean_size": 6.0}, "PBEsol against r²SCAN": {"on_each_member's_sign": {"agree": 6, "disagree": 0}, "on_each_pair's_order": {"agree": 11, "disagree": 0, "too_close_to_tell": 4}, "mean_difference": -0.06, "mean_absolute_difference_as_percent_of_the_mean_size": 0.0, "mean_absolute_difference_in_changes_between_members_as_percent_of_their_mean_size": 15.7}}}, {"quantity": "C 1s binding energy from the clean face's vacuum level, in eV", "methods_and_checks": ["Plane-wave PAW DFT in VASP 6.6.1, as the difference of total energies with and without a core hole, corrected on a surface for the hole's periodic images. Each functional takes the same structure, which r²SCAN+rVV10 in our DFT code relaxed, mostly from a learned potential's proposal. Each element's binding energies are tied to one measured line, so the functionals' agreement on their size shows little, and it's their changes between members that test them. The runs have a frozen core, and on our test molecules r²SCAN's 2p shifts of Al, Si, P and S were on average 6 to 7% larger than all-electron PySCF's, by up to 0.6 eV, and some metals' were off by as large a share or more. A small shift whose initial- and final-state parts nearly cancel can be off by a larger one. A member with unlike atoms of an element gives the sort that its note names. Unless the quantity names an element, that atom can be of another element from one member to the next, as the one that binds comes first. Outside metals each face has its own zero, its vacuum level, so a change of binding energy between faces includes that of their potentials, and spectra wouldn't show it as it stands. Members can differ in their site and coverage, and their own records have the known errors."], "members": [{"member": "AcOH", "note": "1s of C in C2H3O2, bonded to 2 O and C; its sort is unchecked against measurements", "r²SCAN": 293.97, "HSE06": 294.22, "PBEsol": 293.72}, {"member": "CF₃COOH", "note": "1s of C in C2F3O2, bonded to 2 O and C; its own record has a doubt; its sort is unchecked against measurements. Its energy was slow to settle, probably as electrons drifted into a level that the hole pulls down, so every functional's value may include some or all of that transfer.", "r²SCAN": 294.29, "HSE06": 294.62, "PBEsol": 293.98}, {"member": "EtOH", "note": "1s of C in C2H5O, bonded to 2 H, O and C; its sort is unchecked against measurements", "r²SCAN": 291.0, "HSE06": 291.06, "PBEsol": 290.89}, {"member": "HCOOH", "note": "1s of C in CHO2, bonded to H and 2 O; its own record has a doubt; its sort is unchecked against measurements. Its energy was slow to settle, probably as electrons drifted into a level that the hole pulls down, so every functional's value may include some or all of that transfer.", "r²SCAN": 294.0, "HSE06": 294.25, "PBEsol": 293.69}, {"member": "MeSO₃H", "note": "1s of C in CH3O3S, bonded to 3 H and S; its sort is unchecked against measurements", "r²SCAN": 290.68, "HSE06": 290.77, "PBEsol": 290.55}], "agreement": {"margin": 0.1, "all methods": {"on_each_member's_sign": {"agree": 5, "disagree": 0}, "on_each_pair's_order": {"agree": 9, "disagree": 0, "too_close_to_tell": 1}}, "HSE06 against r²SCAN": {"on_each_member's_sign": {"agree": 5, "disagree": 0}, "on_each_pair's_order": {"agree": 9, "disagree": 0, "too_close_to_tell": 1}, "mean_difference": 0.196, "mean_absolute_difference_as_percent_of_the_mean_size": 0.1, "mean_absolute_difference_in_changes_between_members_as_percent_of_their_mean_size": 6.8}, "PBEsol against r²SCAN": {"on_each_member's_sign": {"agree": 5, "disagree": 0}, "on_each_pair's_order": {"agree": 9, "disagree": 0, "too_close_to_tell": 1}, "mean_difference": -0.222, "mean_absolute_difference_as_percent_of_the_mean_size": 0.1, "mean_absolute_difference_in_changes_between_members_as_percent_of_their_mean_size": 5.7}}}, {"quantity": "shift from the substrate's own line, of a surface atom that the species has changed, in eV", "methods_and_checks": ["Plane-wave PAW DFT in VASP 6.6.1, as the difference of total energies with and without a core hole, corrected on a surface for the hole's periodic images. Each functional takes the same structure, which r²SCAN+rVV10 in our DFT code relaxed, mostly from a learned potential's proposal. Each element's binding energies are tied to one measured line, so the functionals' agreement on their size shows little, and it's their changes between members that test them. The runs have a frozen core, and on our test molecules r²SCAN's 2p shifts of Al, Si, P and S were on average 6 to 7% larger than all-electron PySCF's, by up to 0.6 eV, and some metals' were off by as large a share or more. A small shift whose initial- and final-state parts nearly cancel can be off by a larger one. A member with unlike atoms of an element gives the sort that its note names. Unless the quantity names an element, that atom can be of another element from one member to the next, as the one that binds comes first. Outside metals each face has its own zero, its vacuum level, so a change of binding energy between faces includes that of their potentials, and spectra wouldn't show it as it stands. Members can differ in their site and coverage, and their own records have the known errors."], "members": [{"member": "AcOH", "note": "3d5/2 of surface Sn bonded to 5 O, and to O of the species; its sort is unchecked against measurements", "r²SCAN": 0.24, "HSE06": 0.24, "PBEsol": 0.23}, {"member": "CF₃COOH", "note": "3d5/2 of surface Sn bonded to 5 O, and to O of the species; its sort is unchecked against measurements", "r²SCAN": 0.31, "HSE06": 0.3, "PBEsol": 0.28}, {"member": "EtOH", "note": "3d5/2 of surface Sn bonded to 5 O, and to O of the species; its sort is unchecked against measurements", "r²SCAN": 0.02, "HSE06": 0.0, "PBEsol": 0.02}, {"member": "HCOOH", "note": "3d5/2 of surface Sn bonded to 5 O, and to O of the species; its sort is unchecked against measurements", "r²SCAN": 0.28, "HSE06": 0.28, "PBEsol": 0.27}, {"member": "H₂O₂", "note": "3d5/2 of surface Sn bonded to 5 O, and to O of the species; its sort is unchecked against measurements", "r²SCAN": 0.0, "HSE06": 0.01, "PBEsol": -0.02}, {"member": "H₂S", "note": "3d5/2 of surface Sn bonded to 5 O, and to S of the species; its sort is unchecked against measurements", "r²SCAN": 0.08, "HSE06": 0.04, "PBEsol": 0.09}, {"member": "MeSO₃H", "note": "3d5/2 of surface Sn bonded to 5 O, and to O of the species; its sort is unchecked against measurements", "r²SCAN": 0.35, "HSE06": 0.35, "PBEsol": 0.33}, {"member": "N₂H₄", "note": "3d5/2 of surface Sn bonded to 5 O, and to N of the species; its own record has a doubt; its sort is unchecked against measurements", "r²SCAN": -0.04, "HSE06": -0.07, "PBEsol": -0.03}], "agreement": {"margin": 0.1, "all methods": {"on_each_member's_sign": {"agree": 4, "disagree": 0, "too_close_to_tell": 4}, "on_each_pair's_order": {"agree": 17, "disagree": 0, "too_close_to_tell": 11}}, "HSE06 against r²SCAN": {"on_each_member's_sign": {"agree": 4, "disagree": 0, "too_close_to_tell": 4}, "on_each_pair's_order": {"agree": 18, "disagree": 0, "too_close_to_tell": 10}, "mean_difference": -0.0113, "mean_absolute_difference_as_percent_of_the_mean_size": 8.3, "mean_absolute_difference_in_changes_between_members_as_percent_of_their_mean_size": 10.9}, "PBEsol against r²SCAN": {"on_each_member's_sign": {"agree": 4, "disagree": 0, "too_close_to_tell": 4}, "on_each_pair's_order": {"agree": 17, "disagree": 0, "too_close_to_tell": 11}, "mean_difference": -0.00875, "mean_absolute_difference_as_percent_of_the_mean_size": 8.3, "mean_absolute_difference_in_changes_between_members_as_percent_of_their_mean_size": 9.4}}}, {"quantity": "S 2p3/2 binding energy from the clean face's vacuum level, in eV", "methods_and_checks": ["Plane-wave PAW DFT in VASP 6.6.1, as the difference of total energies with and without a core hole, corrected on a surface for the hole's periodic images. Each functional takes the same structure, which r²SCAN+rVV10 in our DFT code relaxed, mostly from a learned potential's proposal. Each element's binding energies are tied to one measured line, so the functionals' agreement on their size shows little, and it's their changes between members that test them. The runs have a frozen core, and on our test molecules r²SCAN's 2p shifts of Al, Si, P and S were on average 6 to 7% larger than all-electron PySCF's, by up to 0.6 eV, and some metals' were off by as large a share or more. A small shift whose initial- and final-state parts nearly cancel can be off by a larger one. A member with unlike atoms of an element gives the sort that its note names. Unless the quantity names an element, that atom can be of another element from one member to the next, as the one that binds comes first. Outside metals each face has its own zero, its vacuum level, so a change of binding energy between faces includes that of their potentials, and spectra wouldn't show it as it stands. Members can differ in their site and coverage, and their own records have the known errors."], "members": [{"member": "H₂S", "note": "2p3/2 of S in SH, bonded to H, and to Sn of the surface; its sort is unchecked against measurements", "r²SCAN": 167.36, "HSE06": 167.43, "PBEsol": 167.32}, {"member": "MeSO₃H", "note": "2p3/2 of S in CH3O3S, bonded to 3 O and C; its sort is unchecked against measurements", "r²SCAN": 173.55, "HSE06": 173.77, "PBEsol": 173.1}], "agreement": {"margin": 0.1, "all methods": {"on_each_member's_sign": {"agree": 2, "disagree": 0}, "on_each_pair's_order": {"agree": 1, "disagree": 0}}, "HSE06 against r²SCAN": {"on_each_member's_sign": {"agree": 2, "disagree": 0}, "on_each_pair's_order": {"agree": 1, "disagree": 0}, "mean_difference": 0.145, "mean_absolute_difference_as_percent_of_the_mean_size": 0.1, "mean_absolute_difference_in_changes_between_members_as_percent_of_their_mean_size": 2.4}, "PBEsol against r²SCAN": {"on_each_member's_sign": {"agree": 2, "disagree": 0}, "on_each_pair's_order": {"agree": 1, "disagree": 0}, "mean_difference": -0.245, "mean_absolute_difference_as_percent_of_the_mean_size": 0.1, "mean_absolute_difference_in_changes_between_members_as_percent_of_their_mean_size": 6.6}}}]}